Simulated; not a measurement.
{"formula": "GeSe", "space_group": "Pnma", "property": "a dopant's or impurity's charge states, levels and formation energy", "of": {"defect": "F on Se's site"}, "series": ["Guests on Se's site in GeSe (Pnma)", "F on Se's site in different crystals"], "results": {"r²SCAN+rVV10": {"method": {"name": "r²SCAN+rVV10 supercell at one k-point, searched from several starting structures in PBEsol, corrected for its size, and set against HSE06's band edges, with the energies of the states that are stable or nearly so from a larger supercell of 96 atoms at four k-points", "program": "VASP 6.6.1 for the supercells and the alignment of the band edges, and our DFT code for the host's permittivities, gap in HSE06 and competing phases, with our own scripts for the search, the relaxations and the size correction", "known_error": "As it's run here, 16 levels of single donors were 0.12 eV from measured ones on average, or 39% of their mean depth. It gave no value for 4 more, which may be the harder ones. The tests of the method as it's run here weren't blind: the calculation, and our rules for which values count, were refined after results on those cases had been seen, though nothing was fitted to them. With earlier builds and no larger supercell, a blind test missed our pass mark on 20 donors, whose depths were 0.15 eV from measured ones on average (75% of the mean depth). Formation energies were checked only for 8 interstitial 3d metals in Si, and were 0.43 eV (16%) from measured ones on average, and mostly too low.", "formation_energies": "They are VASP's, all raised by 0.06 eV, which is our DFT code's difference from it on single points at a charge of +1, each with its own elements. That is because VASP's PAW files here are lighter."}, "values": {"host_band_gap_in_HSE06_eV": 1.36, "stable_charges": [1, -1], "transition_levels": [{"charges": "+1/-1", "above_valence_band_eV": 0.82, "below_conduction_band_eV": 0.53}], "formation_energy_with_fermi_level_at_valence_band_top_eV": {"+1": 0.76, "0": 1.79, "-1": 2.41}, "formation_energy_with_fermi_level_in_mid_gap_eV": 1.44, "growth_for_these_energies": {"favours_the_defect": "most", "chemical_potentials_from_elements_at_0_K_eV": {"F": -3.34, "Se": -0.45}, "in_equilibrium_with": ["the phases into which the crystal would decompose, in its place", "elemental Ge", "solid GeSe₂ from the Materials Project", "solid Ge₃F₈ from the Materials Project"]}, "capture_of_a_carrier": {"charge_before": 0, "captures": "electron", "zero_phonon_line_eV": 0.73, "relaxation_energy_eV": 0.46, "mean_phonon_energy_meV": null, "huang_rhys_factor": null, "classical_barrier_to_nonradiative_capture_eV": null, "emission_peak_if_radiative_eV": null, "emission_width_at_300_K_eV": null}}, "bader_charges": {"method": "Bader's partition of r²SCAN+rVV10's density in our DFT code, on VASP's structures and spins, in units of e. They are usually much smaller than formal charges.", "by_the_cell's_charge": {"+1": {"guest": -0.77, "atom_that_it_replaces": -0.69, "nearest_neighbours": [{"element": "Ge", "count": 2, "mean_charge": 0.92, "in_the_perfect_crystal": 0.68}]}, "−1": {"guest": -0.79, "atom_that_it_replaces": -0.69, "nearest_neighbours": [{"element": "Ge", "count": 1, "mean_charge": 0.95, "in_the_perfect_crystal": 0.68}]}}}, "second_code": {"method": "Our DFT code repeated the stable states in r²SCAN+rVV10 as single points on VASP's structures and spins, with its own PAW files and its own energies of the elements. It then searched each for a lower electronic state, with the spin free and the atoms held. The structures, the band edges, any change in a larger supercell and any hydrogen-like estimate are taken from the first calculation, so those aren't checked.", "levels_above_valence_band": {"(+1/−1)": {"VASP_eV": 0.82, "dft_eV": 0.82, "difference_as_percent_of_the_gap": -0.4}}, "formation_energy_from_the_elements_in_mid_gap": {"VASP_eV": -1.52, "dft_eV": -1.45, "difference_as_percent": 4.2}, "search_by_charge": {"+1": "It found no state more than 0.05 eV lower.", "−1": "It found no state more than 0.05 eV lower."}}, "g0w0": {"method": "Our DFT code ran G₀W₀ from r²SCAN, without spin–orbit coupling, on the host's own cell, with a k-mesh of 4×3×2, and on the defect's closed shells, with the supercell's 48 sites and one k-point. A closed shell's quasiparticle gives the level with the atoms held, and our own code corrects that for the cell's size, taking its charge as a point. VASP's energy of the relaxation that follows is added where an electron leaves, and subtracted where one arrives. A level that takes several electrons at once is the mean of its steps. These levels weren't converged in the cell's size or checked against measurements, and a d or f level can depend strongly on the functional from which G₀W₀ starts.", "host's_gap_eV": 1.49, "levels": {"(+1/−1)": {"r²SCAN+rVV10's_level_as_percent_of_HSE06's_gap": 61, "G₀W₀'s_level_above_its_valence_band_eV": 0.94, "as_percent_of_its_gap": 63, "steps": [{"from_charge": 1, "to_charge": 0, "G₀W₀'s_level_with_the_atoms_held_eV": 1.53, "r²SCAN+rVV10's_relaxation_energy_eV": 0.41, "change_in_a_larger_supercell_eV": 0.05}, {"from_charge": -1, "to_charge": 0, "G₀W₀'s_level_with_the_atoms_held_eV": 0.52, "r²SCAN+rVV10's_relaxation_energy_eV": 0.2, "doubt": "Relaxed from its copy nearest the initial structure, the final state lies 0.07 eV higher in this supercell, so the relaxation energy is unsure by at least that difference.", "change_in_a_larger_supercell_eV": -0.01}]}}}}, "HSE06": {"method": {"name": "HSE06 supercell at one k-point, with the atoms relaxed from where r²SCAN+rVV10 left them after a search in PBEsol, and corrected for its size, with r²SCAN+rVV10's changes of energy in a larger supercell of 96 atoms at four k-points", "program": "Our DFT code, after the semilocal runs in VASP 6.6.1, with our own scripts for the search, the relaxations and the size correction", "known_error": "As it's run here, 19 levels of single donors were 0.10 eV from measured ones on average, or 32% of their mean depth. It gave no value for 1 more, which may be the harder ones. The tests of the method as it's run here weren't blind: the calculation, and our rules for which values count, were refined after results on those cases had been seen, though nothing was fitted to them. With an earlier build of VASP, no larger supercell and the atoms held, a blind test missed our pass mark on 20 donors, whose depths were 0.13 eV from measured ones on average (59% of the mean depth)."}, "values": {"host_band_gap_eV": 1.37, "stable_charges": [1, -1], "transition_levels": [{"charges": "+1/-1", "above_valence_band_eV": 0.93, "below_conduction_band_eV": 0.44}]}}, "DD-RSH-CAM": {"method": {"name": "DD-RSH-CAM supercell at one k-point, with the atoms relaxed from where r²SCAN+rVV10 left them after a search in PBEsol, and corrected for its size, with r²SCAN+rVV10's changes of energy in a larger supercell of 96 atoms at four k-points", "program": "Our DFT code, after the semilocal runs in VASP 6.6.1, with our own scripts for the search, the relaxations and the size correction", "known_error": "As it's run here, 20 levels of single donors were 0.15 eV from measured ones on average, or 50% of their mean depth, and mostly too deep. The tests of the method as it's run here weren't blind: the calculation, and our rules for which values count, were refined after results on those cases had been seen, though nothing was fitted to them. With an earlier build of VASP, no larger supercell and the atoms held, a blind test missed our pass mark on 17 donors, whose depths were 0.19 eV from measured ones on average (79% of the mean depth)."}, "values": {"host_band_gap_eV": 1.31, "stable_charges": [1, -1], "transition_levels": [{"charges": "+1/-1", "above_valence_band_eV": 0.9, "below_conduction_band_eV": 0.41}]}}}, "formation_energy_from_the_elements_in_mid_gap": {"about": "The guest comes from its element at 0 K, and any atom that it replaces returns to its own, so no compound limits their chemical potentials. The Fermi level is in the middle of HSE06's gap, and each method has its own lowest charge there. The elements have r²SCAN's structures and magnetic orders in each method, but for weak moments and moves worth under 0.05 eV, and any change that r²SCAN found in a larger supercell is added in each. Unless it's noted otherwise, the r²SCAN and rev-vdW-DF2 values are VASP's, shifted by our DFT code's difference from it on single points in r²SCAN. The HSE06 value comes from the same code and supercells as its levels, with no dispersion forces. The rev-vdW-DF2 value comes from single points in VASP on r²SCAN's structures and spins, at each charge within 0.5 eV of the lowest in r²SCAN. HSE06's and rev-vdW-DF2's formation energies haven't been checked against measurements.", "r²SCAN+rVV10": {"program": "VASP, shifted towards our DFT code", "charge": 1, "energy_eV": -1.45}, "HSE06": {"program": "our DFT code", "charge": 1, "energy_eV": -1.49, "by_charge_with_fermi_level_at_valence_band_top_eV": {"+1": -2.17, "−1": -0.32}}, "rev-vdW-DF2": {"program": "VASP, shifted towards our DFT code", "charge": 1, "energy_eV": -1.64}, "agreement": {"on_the_sign": "they agree", "spread_eV": 0.19, "spread_as_percent_of_the_mean_size": 12}}, "explaining_quantities": {"about": "These are for the first supercell, and the charges that came out stable, except those whose energy is only an estimate. Each functional relaxes from the last one's structure, and stops once it's predicted to gain under 8 meV more (16 in r²SCAN, after its first step), so distances may be a few hundredths of an Å off its own minimum, or still the last one's. One k-point can split bonds that should be equal, by as much as 6% for a soft centre in a narrow gap, and so a splitting of that size doesn't show a real distortion. A guest's move off its site may be false too. Orbitals are Kohn–Sham ones at the supercell's one k-point, which misses the band edges, and count from that functional's own valence-band top with no correction for the cell's charge, so they aren't transition levels. The nearest atoms needn't all be bonded.", "host_band_edges_on_r²SCAN+rVV10's_structure_with_the_mean_potentials_aligned": {"r²SCAN+rVV10": {"valence_band_top_eV": 0.0, "conduction_band_bottom_eV": 1.02}, "HSE06": {"valence_band_top_eV": -0.15, "conduction_band_bottom_eV": 1.21}}, "host_static_permittivity_in_r²SCAN_principal_values": [16.9, 17.6, 22.3], "r²SCAN+rVV10": {"moments_and_shares": "within VASP's atomic spheres", "nearest_atoms_of_the_replaced_atom_Å": {"Ge": [2.54, 2.55, 2.56]}, "by_charge": {"+1": {"nearest_atoms_Å": {"Ge": [2.12], "Se": [3.22]}, "guest_off_its_site_Å": 0.82, "largest_move_of_a_host_atom_Å": 0.86, "the_cell's_moment_μB": 0, "highest_filled_orbital": {"eV": -0.22, "percent_on_the_guest": 0}, "lowest_empty_orbital": {"eV": 1.28, "percent_on_the_guest": 2}}, "-1": {"nearest_atoms_Å": {"Ge": [2.68], "Se": [3.03]}, "guest_off_its_site_Å": 1.11, "largest_move_of_a_host_atom_Å": 1.0, "the_cell's_moment_μB": 0, "highest_filled_orbital": {"eV": 0.26, "percent_on_the_guest": 1}, "lowest_empty_orbital": {"eV": 1.41, "percent_on_the_guest": 0}}}}, "HSE06": {"moments_and_shares": "Hirshfeld's and Voronoi's, in our DFT code", "nearest_atoms_of_the_replaced_atom_Å": {"Ge": [2.53, 2.55, 2.56]}, "by_charge": {"+1": {"nearest_atoms_Å": {"Ge": [2.12], "Se": [3.21]}, "guest_off_its_site_Å": 0.8, "largest_move_of_a_host_atom_Å": 0.86, "the_cell's_moment_μB": 0, "highest_filled_orbital": {"eV": -0.23, "percent_on_the_guest": 0}, "lowest_empty_orbital": {"eV": 1.66, "percent_on_the_guest": 3}}, "-1": {"nearest_atoms_Å": {"Ge": [2.69], "Se": [3.05]}, "guest_off_its_site_Å": 1.1, "largest_move_of_a_host_atom_Å": 1.03, "the_cell's_moment_μB": 0, "highest_filled_orbital": {"eV": 0.3, "percent_on_the_guest": 1}, "lowest_empty_orbital": {"eV": 1.78, "percent_on_the_guest": 0}}}}, "DD-RSH-CAM": {"moments_and_shares": "Hirshfeld's and Voronoi's, in our DFT code", "nearest_atoms_of_the_replaced_atom_Å": {"Ge": [2.54, 2.55, 2.57]}, "by_charge": {"+1": {"nearest_atoms_Å": {"Ge": [2.11], "Se": [3.2]}, "guest_off_its_site_Å": 0.83, "largest_move_of_a_host_atom_Å": 0.86, "the_cell's_moment_μB": 0, "highest_filled_orbital": {"eV": -0.21, "percent_on_the_guest": 0}, "lowest_empty_orbital": {"eV": 1.61, "percent_on_the_guest": 3}}, "-1": {"nearest_atoms_Å": {"Ge": [2.69], "Se": [3.04]}, "guest_off_its_site_Å": 1.11, "largest_move_of_a_host_atom_Å": 1.04, "the_cell's_moment_μB": 0, "highest_filled_orbital": {"eV": 0.3, "percent_on_the_guest": 1}, "lowest_empty_orbital": {"eV": 1.73, "percent_on_the_guest": 0}}}}}, "structure": {"host": {"relaxed_in": "r²SCAN+rVV10", "relaxed_by": "our DFT code", "cell": {"a": 10.967, "b": 3.797, "c": 4.549}, "sites": [["Ge", "4c", 0.1245, 0.25, 0.1161], ["Se", "4c", 0.3517, 0.25, 0.9891]], "starting_structure": "a measured one from the Crystallography Open Database"}, "defect_in_r²SCAN+rVV10": {"supercell_vectors_Å": [[0.0, -3.797, -9.098], [0.0, -11.391, 0.0], [-10.967, 0.0, -4.549]], "the_16_nearest_atoms_from_the_guest_by_charge_Å": {"+1": [["Ge", 0.22, -1.75, -0.97], ["Ge", 0.24, 1.86, -1.0], ["Se", -2.25, -1.8, -1.43], ["Se", -2.26, 1.84, -1.45], ["Ge", 2.95, -0.09, -1.91], ["Se", -0.13, -3.64, 0.82], ["Se", -0.09, 0.0, -3.76], ["Se", 3.2, 1.79, 0.92], ["Ge", -3.33, -0.03, 1.8], ["Se", -0.04, 3.71, 0.79], ["Ge", 2.9, -0.11, 2.61], ["Se", 3.27, -1.98, 0.92], ["Ge", -2.58, 0.0, -3.22], ["Ge", 0.2, -1.81, 3.71], ["Ge", 0.24, 1.85, 3.72], ["Se", -2.24, 1.9, 3.1]], "-1": [["Ge", 0.12, 1.06, -1.51], ["Ge", -0.76, -2.38, -0.96], ["Se", 2.91, 0.83, 0.24], ["Se", -0.42, 3.02, 0.0], ["Ge", -0.06, 0.85, 2.93], ["Ge", -2.88, -1.38, 0.45], ["Se", -2.42, 0.69, 2.08], ["Ge", 2.48, -1.07, 1.92], ["Se", -2.48, 0.8, -2.14], ["Ge", 2.45, -1.05, -2.62], ["Ge", -2.84, 2.67, 0.56], ["Se", 2.81, -2.96, 0.21], ["Ge", -0.35, -2.88, 2.89], ["Ge", 2.52, 2.71, 1.9], ["Ge", 2.51, 2.75, -2.69], ["Se", -0.45, -1.05, -4.47]]}}}, "notes": {"on all the methods": ["Charges from +1 to −1 were calculated, in a supercell of 48 atoms whose images lie 9.9 Å apart. There, at one mean-value k-point, away from Γ, VASP relaxed 55 defect structures with PBEsol, and then, with r²SCAN+rVV10, the best at each charge that the defect held. A relaxation stops, often at its first step in the second functional, once it is predicted to gain under 4 meV more in the first or 8 meV in the second (16 after its first step), and that gain is counted. One that runs out of steps may have up to 50 meV left. The size correction (after Kumagai and Oba) uses a static permittivity of 17 to 22 by axis. Of the structures in PBEsol, 36 began from random distortions, at charges of +1, 0 and −1, and one of these came to no usable end. Where PBEsol left other forms near the best there, the lowest few were relaxed in r²SCAN+rVV10 too. Last, three in PBEsol began from the best structure of a nearby charge. That stage found no clearly lower state that is counted. Since the first supercell's size can decide between close structures, seven more of them, at charges of +1, 0 and −1, were relaxed in r²SCAN+rVV10 in a larger one too. So was one that came of relaxing a winner's structure at a nearby charge in the first supercell, at a charge of 0. For the charge −1 such a structure lies 0.39 eV (29% of HSE06's gap) below the earlier choice there, and 0.10 eV below it in the first supercell. It takes that one's place in both cells. A structure that was replaced didn't go on to the hybrids, in which it could be the lower.", "Only the nearest neighbours are listed, so longer bonds may be left out.", "Every value leaves out spin–orbit coupling, which in r²SCAN+rVV10 narrows the host's gap by 0.02 eV (2%).", "The host was relaxed with its symmetry kept. On a coarser k-mesh that both codes took, VASP's gap with the supercell's PAW files differs from our DFT code's in HSE06 by −0.004 eV (−0.3%), and in DD-RSH-CAM by +0.037 eV (+2.8%).", "DD-RSH-CAM's share of exact exchange comes from the electronic permittivity in r²SCAN, and wasn't made self-consistent. Fitted to the screening in the random-phase approximation on r²SCAN's bands, its inverse range is 1.23 Å⁻¹.", "The search can still miss a lower structure. In 91 settled defects of a random sample, twelve further random starting structures at each charge that they held lowered the least energy at some Fermi level by over 0.1 eV in 11, in r²SCAN's first supercell. The median of those falls was 0.4 eV (17% of the gap), and the largest 1.9 eV. Counting unstable charges too, 27 of 424 states fell by over 0.1 eV. This record's values include no such further random structures.", "To scale any error here, 0.1 eV is 7.4% of this crystal's gap in HSE06. The tests and other runs of ours that the methods' notes cite mostly used earlier builds of the programs."], "on r²SCAN+rVV10": ["Aligned by the mean electrostatic potential, HSE06's valence-band top lies 0.15 eV below r²SCAN+rVV10's, and its conduction-band bottom 0.19 eV above r²SCAN+rVV10's, whose gap is 1.02 eV with the supercell's settings. Unless it is said below, a deep level stays put while those edges move, so its depth changes by that edge's shift.", "With r²SCAN+rVV10, VASP also relaxed the states that are stable or nearly so in a larger supercell, of 96 atoms whose images lie 14.2 Å apart, and corrected them likewise. That changed their energies by +0.13 eV at +1, +0.18 eV at 0 and +0.17 eV at −1. In that cell they and the perfect crystal were last relaxed with four k-points in place of one, which by itself changed their energies by up to 0.02 eV. The results include those changes, while the structures and the relaxation that follows a capture are the first cell's. Any other charge takes the change of the nearest one that was repeated, or of that one's earlier structure where the larger cell chose another. Counting from the valence-band top, and with the structures that the larger cell chose, the first cell alone gave (+1/−1) at 0.80 eV. A still larger cell might move the formation energy by up to as much again, either way.", "The level (+1/−1) takes more than one electron at once (negative U), and there the charge 0 lies 0.20 eV higher.", "These energies put the crystal 12 meV per atom above its competing phases of other formulas, which is within the functional's error, so it is taken as level with them, which narrows the chemical potentials' range or fixes them.", "At a charge of 0 the defect can capture an electron from the conduction-band bottom, which frees 0.73 eV. The atoms then rearrange, by 17.6 amu^½ Å in mass-weighted distance, and give 0.46 eV to phonons, so the emission peaks at 0.28 eV. An atom moves by 1.5 Å or more, even to the nearest copy of the final structure. Any error in HSE06's gap passes into these energies. So this capture's relaxation may include a step from one well to another, which one pair of parabolas doesn't describe, and no phonon energy, Huang–Rhys factor, barrier or width is given. The two charges' structures weren't found in matching places and orientations, and copies that are alike in the crystal can differ in energy in this supercell at its one k-point. So the final state was relaxed again from its copy nearest the initial structure, and ended 0.08 eV higher. The relaxation above is to the state as first found, and is unsure by at least that difference, which is 18% of it. This capture is at the level (0/−1), 0.62 eV above the valence-band top and 0.73 eV below the conduction-band bottom. That isn't among the levels above, since the state at a charge of 0 misses being stable by 0.20 eV where it comes nearest. By these energies so much of what the capture frees goes to phonons that it would hardly give light, so its peak is only for information. In our tests of an earlier version of this method in GaN, emission peaks were 0.15 to 0.9 eV too low, or 4 to 26% of its gap. This capture's relaxation rests on one k-point in the first supercell, and has no usable check on more. ", "F₂ is taken as no richer than at 1000 K and 1 bar, and all else is at 0 K.", "The chemical potentials rest on energies at 0 K in r²SCAN+rVV10, by our DFT code, of the elements, the host and any competing phases, each relaxed within its symmetry and searched for lower magnetic states in small cells. Those phases were picked from lists of known and predicted crystals by earlier calculations and learned potentials' estimates, so one may have been missed. Unmeasured cells that seem to be only the host with a little of the guest weren't counted."], "on HSE06": ["Our DFT code then relaxed the perfect cell and three of the defect's structures in HSE06, on the same lattice but without dispersion forces. The perfect cell's atoms moved by up to 0.02 Å, which gained 0.01 eV, and the defect's structures were given the same moves beforehand. The valence-band top and the gap of 1.37 eV are HSE06's by our DFT code for the crystal's own cell, whose atoms were relaxed likewise, but on a k-mesh and with its symmetry kept. That widened the gap by 0.01 eV.", "At each structure's end our DFT code searched for a lower electronic state, with the net spin free. The atoms were held in that search, so it can miss a state that is lower only once they have moved. For the states that count it found none more than 0.03 eV lower.", "With r²SCAN+rVV10, VASP also relaxed the states that are stable or nearly so in a larger supercell, of 96 atoms whose images lie 14.2 Å apart, and corrected them likewise. That changed their energies by +0.13 eV at +1, +0.18 eV at 0 and +0.17 eV at −1. In that cell they and the perfect crystal were last relaxed with four k-points in place of one, which by itself changed their energies by up to 0.02 eV. HSE06 wasn't run in that cell, and its energies at those charges are given the same changes. Any other charge takes the change of the nearest one that was repeated, or of that one's earlier structure where the larger cell chose another.", "As the Fermi level rises through the gap, the defect's charge goes from +1 to −1. (+1/−1) lies 0.93 eV above the valence-band top and 0.44 eV below the conduction-band bottom. It takes more than one electron at once (negative U), and there the charge 0 lies 0.21 eV higher.", "Counting from the valence-band top, the study from r²SCAN+rVV10's energies, in HSE06's gap of 1.36 eV on r²SCAN's structure, has (+1/−1) at 0.82 eV.", "The defect's own relaxation in HSE06 gained 0.03 eV at +1, 0.04 eV at 0 and 0.03 eV at −1.", "The following capture's numbers are only for information, and aren't settled, since one of its two states isn't counted as stable. At a charge of −1 the defect can capture a hole from the valence-band top, which frees 0.72 eV. Its luminescence isn't settled, since too much of its relaxation depends on how the final state lies in the supercell, so these numbers are only for information. The atoms then rearrange, by 18.1 amu^½ Å in mass-weighted distance, and give 0.25 eV to phonons, so the emission peaks at 0.47 eV. Of that relaxation, 0.05 eV is the correction for the cell's size, mostly for the ions' polarisation beyond it. The motion and its forces are only those within the cell. An atom moves by 1.5 Å or more, even to the nearest copy of the final structure. Any error in HSE06's gap passes into these energies. So this capture's relaxation probably includes a step from one well to another, which one pair of parabolas doesn't describe, and no phonon energy, Huang–Rhys factor, barrier or width is given. The two charges' structures weren't found in matching places and orientations, and copies that are alike in the crystal can differ in energy in this supercell at its one k-point. So the final state was relaxed again from its copy nearest the initial structure, and ended 0.08 eV higher. The relaxation above is to the state as first found, and is unsure by at least that difference, which is 31% of it. This capture is at the level (0/−1), 0.72 eV above the valence-band top and 0.65 eV below the conduction-band bottom. That isn't among the levels above, since the state at a charge of 0 misses being stable by 0.21 eV where it comes nearest. In that state, with one unpaired electron and 40% of the atoms' spin on one Ge, it has 1 Ge at 1.84 Å, where Se had 3 Ge at 2.55 Å (of which 2 Ge are now 2.97 to 3.22 Å away), and lies 0.8 Å off the site, and 2 Ge atoms have moved 0.9 Å off their sites."], "on DD-RSH-CAM": ["Our DFT code then relaxed the perfect cell and three of the defect's structures in DD-RSH-CAM, on the same lattice but without dispersion forces. The perfect cell's atoms moved by up to 0.02 Å, which gained 0.01 eV, and the defect's structures were given the same moves beforehand. The valence-band top and the gap of 1.31 eV are DD-RSH-CAM's by our DFT code for the crystal's own cell, whose atoms were relaxed likewise, but on a k-mesh and with its symmetry kept. That hardly changed the gap. DD-RSH-CAM's share of exact exchange falls from 100% at short range to 8% at long range, which is the inverse of the crystal's electronic permittivity, and is half way between at 0.4 Å.", "At each structure's end our DFT code searched for a lower electronic state, with the net spin free. The atoms were held in that search, so it can miss a state that is lower only once they have moved. For the states that count it found none more than 0.03 eV lower.", "With r²SCAN+rVV10, VASP also relaxed the states that are stable or nearly so in a larger supercell, of 96 atoms whose images lie 14.2 Å apart, and corrected them likewise. That changed their energies by +0.13 eV at +1, +0.18 eV at 0 and +0.17 eV at −1. In that cell they and the perfect crystal were last relaxed with four k-points in place of one, which by itself changed their energies by up to 0.02 eV. DD-RSH-CAM wasn't run in that cell, and its energies at those charges are given the same changes. Any other charge takes the change of the nearest one that was repeated, or of that one's earlier structure where the larger cell chose another.", "As the Fermi level rises through the gap, the defect's charge goes from +1 to −1. (+1/−1) lies 0.90 eV above the valence-band top and 0.41 eV below the conduction-band bottom. It takes more than one electron at once (negative U), and there the charge 0 lies 0.18 eV higher.", "Counting from the valence-band top, the study from r²SCAN+rVV10's energies, in HSE06's gap of 1.4 eV, has (+1/−1) at 0.82 eV. That puts (+1/−1) 0.53 eV below HSE06's conduction-band bottom.", "The defect's own relaxation in DD-RSH-CAM gained 0.03 eV at +1, 0.07 eV at 0 and 0.05 eV at −1.", "The following capture's numbers are only for information, and aren't settled, since one of its two states isn't counted as stable. At a charge of −1 the defect can capture a hole from the valence-band top, which frees 0.72 eV. Its luminescence isn't settled, since too much of its relaxation depends on how the final state lies in the supercell, so these numbers are only for information. The atoms then rearrange, by 18.3 amu^½ Å in mass-weighted distance, and give 0.25 eV to phonons, so the emission peaks at 0.46 eV. Of that relaxation, 0.04 eV is the correction for the cell's size, mostly for the ions' polarisation beyond it. The motion and its forces are only those within the cell. An atom moves by 1.5 Å or more, even to the nearest copy of the final structure. Any error in DD-RSH-CAM's gap passes into these energies. So this capture's relaxation probably includes a step from one well to another, which one pair of parabolas doesn't describe, and no phonon energy, Huang–Rhys factor, barrier or width is given. The two charges' structures weren't found in matching places and orientations, and copies that are alike in the crystal can differ in energy in this supercell at its one k-point. So the final state was relaxed again from its copy nearest the initial structure, and ended 0.08 eV higher. The relaxation above is to the state as first found, and is unsure by at least that difference, which is 31% of it. This capture is at the level (0/−1), 0.72 eV above the valence-band top and 0.59 eV below the conduction-band bottom. That isn't among the levels above, since the state at a charge of 0 misses being stable by 0.18 eV where it comes nearest. In that state, with one unpaired electron and 38% of the atoms' spin on one Ge, it has 1 Ge at 1.79 Å, where Se had 3 Ge at 2.56 Å (of which 2 Ge are now 3.02 to 3.23 Å away), and lies 0.8 Å off the site, and 2 Ge atoms have moved 0.9 Å off their sites."]}, "run_times": ["HSE06 single point, with a search for lower states, in our DFT code, 2 runs (48 atoms): 491 to 817 s each on 8 vCPUs (AMD EPYC, Intel Xeon).", "HSE06 relaxation, with a search for lower states, in our DFT code, 5 runs (48 atoms): 244 to 1,853 s each on 8 vCPUs (AMD EPYC, Intel Xeon).", "HSE06 band edges of the host in our DFT code, 2 runs (8 atoms): 22 to 26 s each on 16 vCPUs (AMD EPYC, Intel Xeon).", "HSE06 relaxation of the host's own cell in our DFT code (8 atoms): 38 s on 8 vCPUs (Intel Xeon).", "DD-RSH-CAM single point, with a search for lower states, in our DFT code, 2 runs (48 atoms): 623 to 1,478 s each on 8 vCPUs (AMD EPYC, Intel Xeon).", "DD-RSH-CAM relaxation, with a search for lower states, in our DFT code, 5 runs (48 atoms): 352 to 2,406 s each on 8 vCPUs (AMD EPYC, Intel Xeon).", "DD-RSH-CAM band edges of the host in our DFT code, 2 runs (8 atoms): 37 to 47 s each on 16 vCPUs (AMD EPYC, Intel Xeon).", "DD-RSH-CAM relaxation of the host's own cell in our DFT code (8 atoms): 96 s on 8 vCPUs (Intel Xeon).", "HSE06 single point of a reference in our DFT code, 2 runs (2 to 3 atoms): 5 to 26 s each on 8 vCPUs (AMD EPYC).", "r²SCAN+rVV10 single point, with a search for lower states, in our DFT code, 3 runs (48 atoms): 46 to 79 s each on 8 vCPUs (AMD EPYC, Intel Xeon).", "r²SCAN+rVV10 single point of a reference in our DFT code, 2 runs (2 to 3 atoms): 4 to 11 s each on 8 vCPUs (AMD EPYC, Intel Xeon).", "G₀W₀ of the host in our DFT code (8 atoms): 21 s on 16 vCPUs (AMD EPYC).", "G₀W₀ of a doped supercell in our DFT code, 2 runs (48 atoms): 124 to 126 s each on 16 vCPUs (Intel Xeon)."]}